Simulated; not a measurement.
{"formula": "Hf2ZnSb3", "space_group": "P-4m2", "property": "Bader charges", "method": {"name": "r²SCAN, with Bader's analysis of the density", "program": "our DFT code", "known_error": "In our tests on over 100 crystals, our DFT code's and VASP's mean charges of an element differed by 0.01 e in the median, and by about 0.3 e at most, in perchlorates, where our DFT code's match a calculation with all the electrons."}, "notes": ["Sites are numbered by element in the order of the structure's list, and are given only where an element's atoms differ by 0.05 e or more.", "A Bader charge is not an oxidation state: in a salt it's usually smaller, and in an alloy it also counts how the atoms share the space.", "Our own script averages the atoms' charges, and gives any maximum of the density on a bond between two like atoms of a non-metal or metalloid to those atoms.", "Electrons between the atoms, as in an electride, count as an atom's unless the density has a maximum there.", "The values leave out spin–orbit coupling."], "values": {"mean_charges_e": {"Hf": 1.46, "Zn": -0.15, "Sb": -0.92}, "charges_of_unlike_sites_e": {"Sb1": -0.82, "Sb2": -0.98}, "mean_basin_volumes_Å3": {"Hf": 15.5, "Zn": 16.7, "Sb": 28.3}}, "structure": {"cell": {"a": 3.93, "c": 8.585}, "sites": [["Hf", "2g", 0, 0.5, 0.2653], ["Zn", "1a", 0, 0, 0], ["Sb", "1b", 0.5, 0.5, 0], ["Sb", "2g", 0, 0.5, 0.6244]], "relaxed_in": "r²SCAN", "starting_structure": "a calculated one, made by putting other elements into a structure from the Materials Project or the Crystallography Open Database and relaxing it with the learned potential PET-OMat"}, "ground_state": {"method": "r²SCAN", "program": "our DFT code", "energy_above_hull_meV_per_atom": 0, "magnetic_order": "none"}, "run_times": {"this_property": ["Our DFT code, r²SCAN single point with Bader charges (6 atoms, 648 k-points): 20 s on 4 vCPUs (AMD EPYC)."]}}